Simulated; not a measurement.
{"material": "amorphous Si₅₅Sr₃₈Al₇ oxynitride with 48% N", "family": "silicate glasses and oxynitrides", "design": {"base": "Si", "second": "Al", "second_percent": 7, "third": "Sr", "third_percent": 38, "fourth": null, "fourth_percent": 0, "nitrogen": 48}, "nominal_atomic_percent": {"Al": 3.07, "N": 26.93, "O": 29.18, "Si": 24.14, "Sr": 16.68}, "method": "One cell of this glass, which learned potentials quenched from the melt and DFT then relaxed. One cell's values scatter about the glass's. Springs kept the hot anions from pairing. So fast a quench leaves more disorder than a real glass has, and the composition may really crystallise or unmix. VASP then calculated the cells in r²SCAN+rVV10 at one k-point, without spin. A cell counts as relaxed if no force is over 0.15 eV/Å. A learned potential proposes how the ions follow a strain or a field, and directions in which it slides are pinned. That can leave one cell's modulus a fifth too high. The moduli are Voigt's averages, an upper bound. Neighbours are counted within 1.32 times the cation's usual distance to its three nearest anions, and their means are over the cations. The mean bond length averages each kind of bond's median. The formation energy is from the elements' crystals and molecules, whose runs had their own cutoff and k-meshes, with no correction. The electrons' responses are plain r²SCAN's. The spectrum is of independent electrons on a finer mesh, with the empty bands raised by HSE06's shift. Tauc's line is fitted where α is 30,000 to 200,000 per cm, and no gap is given where it ends well below the cells' lowest transitions. The index is at 633 nm, from ε∞ in a finite field, with that spectrum's dispersion.", "check_against_measurements": {"summary": "Against measurements on dense films and bulk glasses of oxides and oxynitrides, this method's mean error, and its root-mean-square error in a change, were: density 1% low and 5% (45 cases); Young's modulus 18% low and 21% (29 cases); index 1% high and 3% (34 cases); dielectric constant κ 3% low and 37% (76 cases); Tauc gap 13% low and 23% (31 cases, and 1 with no value). Over amorphous materials of all sorts, they were 1% high and 2% for 50 bond lengths, and 1% high and 13% for 53 coordination numbers. No formation energy or thermal conductivity was compared.", "properties": {"density": {"bar": "met", "least_change_taken_as_resolved": "12%"}, "Young's modulus": {"bar": "missed, with an error in a change of 21% (23% among films), against a bar of 11% and 64% for predicting no change", "least_change_taken_as_resolved": "26%"}, "refractive index": {"bar": "missed, with an error in a change of 4.1% among films, against a bar of 3.5% and 19% for predicting no change", "least_change_taken_as_resolved": "7%"}, "dielectric constant κ": {"bar": "missed, with an error in a change of 37% (45% among films), against a bar of 15% and 90% for predicting no change", "least_change_taken_as_resolved": "45%"}, "Tauc gap": {"bar": "missed, with an error in a change of 23%, against a bar of 9% and 39% for predicting no change", "least_change_taken_as_resolved": "26%"}, "mean bond length": {"bar": "missed, with an error in a change of 2.7% among films, against a bar of 2% and 22% for predicting no change", "least_change_taken_as_resolved": "4%"}, "mean coordination number": {"bar": "missed, with an error in a change of 13% (15% among films), against a bar of 10% and 69% for predicting no change", "least_change_taken_as_resolved": "17%"}}}, "atoms_in_the_cell": {"Al": 3, "N": 27, "O": 30, "Si": 25, "Sr": 16}, "density_g_per_cm3": 3.448, "youngs_modulus_gpa": 89.548, "mean_coordination": 4.705, "mean_bond_length_angstrom": 2.113, "formation_energy_ev_per_atom": -2.203, "static_dielectric_constant": 10.51, "refractive_index": 1.805, "tauc_gap_ev": 4.297, "bulk_modulus_gpa": 69.192, "shear_modulus_gpa": 34.863, "electronic_dielectric_constant": 3.17, "hse06_gap_between_levels_at_gamma_ev": 3.706, "failures": [], "structure_from_the_learned_potential": {"cubic_cell_side_angstrom": 11.37, "positions_angstrom": {"Al": [[9.416, 7.515, 10.18], [8.604, 10.655, 2.473], [10.666, 3.021, 7.4]], "N": [[7.021, 4.711, 9.6], [10.842, 8.733, 10.281], [6.319, 7.374, 8.846], [0.275, 4.639, 10.714], [9.138, 6.617, 8.649], [11.352, 1.386, 6.901], [7.125, 5.474, 6.963], [1.275, 6.539, 8.915], [7.037, 10.185, 8.962], [0.987, 5.569, 6.158], [1.334, 7.109, 0.21], [9.814, 6.575, 0.46], [4.944, 3.193, 10.934], [2.781, 0.277, 1.258], [6.608, 9.98, 6.471], [2.384, 4.877, 3.819], [11.217, 11.298, 0.22], [9.629, 4.088, 6.043], [0.505, 4.917, 1.734], [9.653, 6.649, 5.896], [0.849, 9.426, 1.425], [2.809, 7.703, 6.657], [1.04, 7.246, 3.073], [9.464, 9.274, 1.498], [6.278, 8.188, 4.381], [8.434, 10.076, 4.18], [7.846, 8.149, 11.003]], "O": [[2.381, 3.226, 0.559], [10.876, 5.208, 3.977], [3.645, 4.639, 6.308], [9.116, 8.986, 7.299], [4.312, 10.144, 8.068], [5.248, 5.775, 0.198], [2.613, 0.606, 6.15], [8.684, 0.198, 7.246], [7.56, 1.855, 4.071], [9.431, 2.704, 8.587], [0.059, 7.982, 7.206], [9.694, 0.721, 2.344], [7.802, 5.573, 4.356], [0.628, 3.869, 8.185], [2.955, 1.717, 9.73], [9.039, 1.487, 11.204], [5.8, 11.006, 4.162], [2.146, 9.01, 9.693], [0.771, 0.764, 4.319], [5.265, 9.054, 10.697], [11.143, 2.487, 1.031], [7.856, 7.205, 2.369], [7.185, 3.861, 0.811], [2.788, 4.374, 9.617], [3.286, 8.217, 1.931], [1.78, 2.946, 5.597], [5.675, 1.06, 7.798], [7.096, 0.13, 2.008], [5.199, 1.845, 2.823], [5.534, 6.007, 3.127]], "Si": [[5.726, 10.811, 7.781], [10.21, 1.154, 0.874], [1.716, 7.976, 1.708], [10.778, 5.32, 5.605], [10.799, 9.581, 0.44], [6.834, 6.769, 3.675], [9.827, 7.52, 7.359], [1.031, 7.917, 10.052], [6.629, 8.698, 9.863], [0.832, 3.662, 0.678], [1.338, 11.008, 1.12], [6.099, 4.482, 11.018], [1.203, 1.378, 5.753], [6.858, 9.783, 4.748], [7.348, 6.034, 8.574], [8.39, 5.419, 5.93], [8.682, 7.778, 1.07], [0.966, 5.56, 3.217], [7.998, 10.144, 7.479], [6.436, 0.946, 3.326], [0.053, 5.985, 0.483], [1.439, 6.937, 7.158], [2.289, 4.503, 5.478], [3.34, 3.04, 10.543], [1.207, 4.845, 9.292]], "Sr": [[3.43, 7.166, 4.19], [3.536, 2.44, 7.495], [9.668, 0.784, 5.037], [5.514, 7.898, 1.355], [3.262, 0.529, 3.639], [3.62, 10.792, 10.389], [5.339, 7.535, 6.679], [10.249, 8.258, 3.955], [2.074, 9.919, 7.316], [9.174, 3.993, 10.517], [8.612, 3.748, 2.877], [7.347, 2.818, 7.49], [3.934, 6.849, 9.766], [4.395, 4.075, 2.171], [6.618, 1.399, 0.04], [10.227, 0.498, 9.033]]}}, "structure_relaxed_by_dft": {"cubic_cell_side_angstrom": 11.359, "positions_angstrom": {"Al": [[9.411, 7.51, 10.172], [8.591, 10.652, 2.472], [10.695, 3.006, 7.405]], "N": [[7.012, 4.677, 9.606], [10.829, 8.74, 10.258], [6.311, 7.348, 8.844], [0.288, 4.668, 10.681], [9.12, 6.59, 8.657], [0.028, 1.361, 6.917], [7.12, 5.431, 6.975], [1.301, 6.566, 8.889], [7.03, 10.169, 8.964], [0.985, 5.6, 6.139], [1.343, 7.118, 0.192], [9.81, 6.576, 0.46], [4.931, 3.191, 10.96], [2.779, 0.313, 1.229], [6.592, 9.964, 6.471], [2.386, 4.896, 3.811], [11.2, 11.303, 0.2], [9.643, 4.057, 6.057], [0.504, 4.904, 1.722], [9.626, 6.619, 5.906], [0.859, 9.44, 1.412], [2.764, 7.779, 6.596], [1.01, 7.241, 3.031], [9.446, 9.276, 1.496], [6.281, 8.155, 4.398], [8.421, 10.069, 4.179], [7.838, 8.132, 10.997]], "O": [[2.35, 3.2, 0.53], [10.864, 5.2, 3.973], [3.64, 4.69, 6.306], [9.086, 8.964, 7.302], [4.306, 10.114, 8.084], [5.266, 5.783, 0.219], [2.662, 0.646, 6.106], [8.671, 0.199, 7.237], [7.541, 1.823, 4.08], [9.471, 2.682, 8.602], [0.032, 7.981, 7.203], [9.67, 0.735, 2.323], [7.796, 5.527, 4.362], [0.65, 3.893, 8.155], [2.969, 1.726, 9.679], [8.984, 1.446, 11.163], [5.78, 10.955, 4.155], [2.146, 9.044, 9.692], [0.772, 0.783, 4.309], [5.262, 9.021, 10.697], [11.056, 2.524, 0.965], [7.873, 7.193, 2.394], [7.18, 3.835, 0.828], [2.805, 4.391, 9.606], [3.285, 8.232, 1.919], [1.755, 2.984, 5.604], [5.677, 1.047, 7.828], [7.07, 0.118, 1.998], [5.158, 1.816, 2.864], [5.529, 5.983, 3.127]], "Si": [[5.718, 10.781, 7.79], [10.172, 1.153, 0.84], [1.71, 7.985, 1.687], [10.767, 5.309, 5.602], [10.785, 9.58, 0.438], [6.832, 6.734, 3.688], [9.797, 7.499, 7.363], [1.032, 7.937, 10.029], [6.63, 8.677, 9.854], [0.81, 3.668, 0.648], [1.338, 11.019, 1.09], [6.096, 4.468, 11.032], [1.23, 1.401, 5.742], [6.852, 9.751, 4.754], [7.336, 6.002, 8.583], [8.384, 5.367, 5.941], [8.677, 7.768, 1.073], [0.962, 5.554, 3.2], [7.977, 10.131, 7.475], [6.413, 0.919, 3.332], [0.063, 5.994, 0.485], [1.425, 6.972, 7.13], [2.284, 4.534, 5.467], [3.338, 3.041, 10.524], [1.227, 4.872, 9.265]], "Sr": [[3.419, 7.183, 4.175], [3.598, 2.476, 7.463], [9.677, 0.793, 5.039], [5.531, 7.917, 1.386], [3.268, 0.425, 3.622], [3.65, 10.798, 10.392], [5.285, 7.495, 6.687], [10.224, 8.236, 3.962], [2.073, 9.992, 7.336], [9.176, 3.985, 10.52], [8.582, 3.701, 2.859], [7.392, 2.751, 7.5], [3.933, 6.874, 9.825], [4.371, 4.042, 2.186], [6.597, 1.371, 11.358], [10.235, 0.459, 9.013]]}}, "run_times": ["melt and quench on the learned potential PET-MAD-S 1.6 (with VASP's single points, to correct its pressure), 6 runs (100 to 101 atoms): 6,822 to 7,288 s each on 4 vCPUs (AMD EPYC).", "r²SCAN+rVV10 relaxation in VASP, 6 runs (100 to 101 atoms): 403 to 1,056 s each on 16 vCPUs (AMD EPYC, Intel Xeon).", "r²SCAN response to a field in VASP, 4 runs (100 to 101 atoms): 1,800 to 2,017 s each on 16 vCPUs (AMD EPYC).", "r²SCAN+rVV10 force constants in VASP, 4 runs (100 to 101 atoms): 516 to 697 s each on 16 vCPUs (AMD EPYC).", "r²SCAN+rVV10 elastic constants in VASP, 6 runs (100 to 101 atoms): 830 to 1,130 s each on 16 vCPUs (AMD EPYC, Intel Xeon).", "HSE06 levels in VASP, 4 runs (100 to 101 atoms): 204 to 310 s each on 16 vCPUs (AMD EPYC).", "r²SCAN optical spectrum in VASP, 4 runs (100 to 101 atoms): 827 to 1,266 s each on 16 vCPUs (AMD EPYC)."]}